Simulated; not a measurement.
{"formula": "CuCo2FeCr8S16", "space_group": "R3m", "property": "Bader charges", "method": {"name": "r²SCAN, with Bader's analysis of the density", "program": "our DFT code", "known_error": "In our tests on over 100 crystals, our DFT code's and VASP's mean charges of an element differed by 0.01 e in the median, and by about 0.3 e at most, in perchlorates, where our DFT code's match a calculation with all the electrons."}, "notes": ["Sites are numbered by element in the order of the structure's list, and are given only where an element's atoms differ by 0.05 e or more.", "A Bader charge is not an oxidation state: in a salt it's usually smaller, and in an alloy it also counts how the atoms share the space.", "Our own script averages the atoms' charges, and gives any maximum of the density on a bond between two like atoms of a non-metal or metalloid to those atoms.", "The remaining notes are on the crystal's structure and ground state.", "r²SCAN's large moments can open a gap in a chalcogenide or pnictide of Fe, Co or Ni that is really a metal, as FeSe is, though a real gap may also be over twice as wide.", "r²SCAN can choose the wrong magnetic order, or give one to a crystal that really has none."], "values": {"mean_charges_e": {"Cu": 0.6, "Co": 0.96, "Fe": 1.22, "Cr": 1.41, "S": -0.94}, "charges_of_unlike_sites_e": {"S1": -0.96, "S2": -0.93, "S3": -0.95, "S4": -0.91, "S5": -0.96, "S6": -0.95, "S7": -0.94, "S8": -0.9}, "mean_basin_volumes_Å3": {"Cu": 13.8, "Co": 13.0, "Fe": 12.4, "Cr": 9.5, "S": 22.3}}, "structure": {"cell": {"a": 7.004, "c": 34.322}, "sites": [["Cu", "3a", 0, 0, -0.0001], ["Co", "3a", 0, 0, 0.1248], ["Co", "3a", 0, 0, 0.5], ["Fe", "3a", 0, 0, 0.6251], ["Cr", "3a", 0, 0, 0.3142], ["Cr", "3a", 0, 0, 0.812], ["Cr", "9b", 0.165, 0.835, 0.3957], ["Cr", "9b", 0.1655, 0.8345, 0.8955], ["S", "3a", 0, 0, 0.1913], ["S", "3a", 0, 0, 0.4336], ["S", "3a", 0, 0, 0.6913], ["S", "3a", 0, 0, 0.9333], ["S", "9b", 0.1564, 0.8436, 0.2696], ["S", "9b", 0.1562, 0.8438, 0.7695], ["S", "9b", 0.1776, 0.8224, 0.5221], ["S", "9b", 0.1772, 0.8228, 0.0224]], "relaxed_in": "r²SCAN", "starting_structure": "a calculated one from the Alexandria database"}, "ground_state": {"method": "r²SCAN", "program": "our DFT code", "energy_above_hull_meV_per_atom": 4, "magnetic_order": "ferrimagnetic"}, "run_times": {"this_property": ["Our DFT code, r²SCAN single point with Bader charges (28 atoms, 98 k-points, spin-polarised): 94 s on 16 vCPUs (AMD EPYC)."]}}